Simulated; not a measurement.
{"formula": "KPbAsF6", "space_group": "P3", "property": "spin–orbit splittings at the band edges", "method": {"name": "r²SCAN with spin–orbit coupling", "program": "dft", "known_error": "In our tests on 11 semiconductors with no atom heavier than tellurium, r²SCAN's split-off energies were typically 5% under the measured ones (in Carrier and Wei, arXiv:cond-mat/0403409), while its gaps are usually too narrow, and its spin splittings have had only one test against measurement (Sakano et al., arXiv:1205.3005)."}, "notes": ["The bands, and so the gap, were made self-consistent with spin–orbit coupling, with no atom moved.", "Coordinates of k are in the reciprocal axes of the conventional cell.", "The remaining notes are on the crystal's structure and ground state.", "Without spin–orbit coupling, the gap in r²SCAN+rVV10 of a halide of Tl or Pb is typically about 10% too narrow.", "With spin–orbit coupling a gap in r²SCAN+rVV10 is usually too narrow, so it needn't be nearer the real one than the gap without."], "values": {"r²SCAN_gap_without_the_coupling_eV": 5.04, "r²SCAN_gap_with_the_coupling_eV": 4.62, "valence_top_at": "A", "conduction_bottom_at": "near k = (0.33, 0.33, 0.01)", "valence_spin_splitting_meV": 0, "valence_spin_splitting_coefficient_α_eV_Å": "under 0.05", "conduction_spin_splitting_meV": 390}, "structure": {"cell": {"a": 6.408, "c": 3.899}, "sites": [["K", "1a", 0, 0, 0], ["Pb", "1b", "1/3", "2/3", 0.3508], ["As", "1c", "2/3", "1/3", 0.5963], ["F", "3d", 0.0657, 0.3978, 0.7495], ["F", "3d", 0.4213, 0.2909, 0.3214]], "relaxed_in": "r²SCAN+rVV10", "starting_structure": "a calculated one from the Alexandria database"}, "ground_state": {"method": "r²SCAN+rVV10", "program": "dft", "energy_above_hull_meV_per_atom": 52, "magnetic_order": "none"}, "notes_on_the_results": {"notes": ["Without the coupling, neither edge is a threefold level that lies clear of the other bands, so no split-off energy is given.", "Spins at the valence edge: the band's two branches lie within 1 meV of each other. Near A they have no splitting that is linear in k, or one with a coefficient under 0.05 eV Å. The fit gives about 0.030, which is too small to be resolved here.", "Spins at the conduction edge: the band's two branches lie 392 meV apart, with their spins along [0 0 1]. The edge is a valley away from the k-points at which time reversal makes them meet, so it has no linear coefficient. Of such points the band comes nearest to the edge at M, 172 meV higher, near which its branches part by 2αk, with α of 0.83 eV Å roughly along [0 1 0], 0.17 roughly along [1 0 −3], and next to nothing at right angles to both."]}, "run_times": {"this_property": ["r²SCAN single point, 2 runs (9 atoms): 7 s (72 k-points) and 24 s (288 k-points) on 4 vCPUs (Intel Xeon).", "r²SCAN single point with band energies, 2 runs (9 atoms, 72 k-points): 14 s (bands at 33 k-points) and 24 s (bands at 75 k-points) on 4 vCPUs (Intel Xeon).", "r²SCAN+SOC single point with band energies (9 atoms, 72 k-points, with a search for the band edges over many further k-points): 16 s on 16 vCPUs (Intel Xeon).", "Together these used 8.9 vCPU-minutes."]}}